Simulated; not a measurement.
{"formula": "K2CoI4", "space_group": "P2_1/m", "property": "orbital make-up of the electronic states", "method": {"name": "r²SCAN+U+rVV10 (U = 2.3 eV on Co), with Löwdin's projections of the states", "program": "our DFT code", "known_error": "In our tests on eleven compounds of Cr to Ni, VASP's U, which acts on other orbitals than our DFT code's, gave the d states 1 to 9 points more of the valence edge, in one made the lowest empty state another band's, and moved the d states' centre up by up to 0.4 eV and the anion's p down by up to 0.6 in the five where those were compared, while another choice of orbitals often changes a share by 10 to 60% of itself."}, "notes": ["Our DFT code projects the states on free atoms' orbitals, made orthogonal by Löwdin's method, and our own script averages over energy, so counts and shares are approximate.", "A shell's centre is the mean energy of the middle 80% of its filled states, over all its element's atoms, and its marks are the means around their 10% and 90% points. Its count includes its share of the bonds, so a formally empty shell has one too.", "Energies are from the valence-band top, and states are counted down to −12 eV, or −17 for K 3p and I 5p. A shell may have gaps between its marks, so its centre is a mean and needn't be a level. Weight in a distant band can pull a mark far out, and the centre too.", "The U lowers the filled states of the shell that it acts on and raises the empty ones, so these figures depend on its size.", "The shares of the highest filled and the lowest empty state are means over any states that are degenerate with them. Those within 0.3 eV can differ, since a flatter band nearby can outweigh that state.", "The rest of the states lies in shells that aren't named, such as most elements' outer s, or in no orbital, as between the atoms. Most metals' empty p shells aren't projected on, so their neighbours' counts and shares take in part of that weight.", "These states are calculated without spin–orbit coupling, which would split I 5p.", "The remaining notes are on the crystal's structure and ground state.", "In our tests on five chlorides and bromides, the gap in r²SCAN with a U was up to 1.5 eV too narrow.", "With spin–orbit coupling a gap in r²SCAN+U+rVV10 is usually too narrow, so it needn't be nearer the real one than the gap without.", "r²SCAN+U+rVV10 can choose the wrong magnetic order, or give one to a crystal that really has none."], "caution": "The crystal's structure or ground state is in some doubt; see the notes after the results.", "structure": {"cell": {"a": 7.754, "b": 7.987, "c": 9.463, "beta": 108.01}, "sites": [["K", "2e", 0.2246, 0.25, 0.0544], ["K", "2e", 0.2591, 0.25, 0.5669], ["Co", "2e", 0.7804, 0.25, 0.1994], ["I", "2e", 0.5863, 0.25, 0.3808], ["I", "2e", 0.5963, 0.25, 0.9171], ["I", "4f", -0.0031, 0.0036, 0.7413]], "relaxed_in": "r²SCAN+U+rVV10 (U = 2.3 eV on Co)", "starting_structure": "a calculated one from the Materials Project"}, "values": {"filled_shells": {"K 3p": {"electrons_per_atom": 6.0, "centre_eV": -12.86, "lower_mark_eV": -13.0, "upper_mark_eV": -12.7}, "Co 3d": {"electrons_per_atom": 7.4, "centre_eV": -3.54, "lower_mark_eV": -4.9, "upper_mark_eV": -1.0}, "I 5p": {"electrons_per_atom": 5.6, "centre_eV": -1.21, "lower_mark_eV": -2.7, "upper_mark_eV": -0.3}}, "shares_within_0.3_eV_of_the_valence_band_top_percent": {"I 5p": 92, "Co 3d": 7, "the rest": 1}, "shares_within_0.3_eV_of_the_conduction_band_bottom_percent": {"Co 3d": 82, "I 5p": 12, "the rest": 6}, "shares_of_the_highest_filled_state_percent": {"I 5p": 92, "Co 3d": 7, "the rest": 1}, "shares_of_the_lowest_empty_state_percent": {"Co 3d": 84, "I 5p": 9, "the rest": 7}}, "ground_state": {"method": "r²SCAN+U+rVV10", "program": "our DFT code", "energy_above_hull_meV_per_atom": 0, "magnetic_order": "antiferromagnetic"}, "notes_on_the_results": {"notes": ["The highest energy at which K 3p holds most of the states is −12.70 eV, and the next band begins 0.80 eV above that.", "The remaining notes are on the crystal's structure and ground state.", "The electrons with a U may settle in several states, and this is the lowest that a search found in this cell.", "The ground state's band edges weren't searched for again with spin–orbit coupling, so its gap with that may be too wide."]}, "run_times": {"this_property": ["Our DFT code, r²SCAN+U+rVV10 single point with density of states (28 atoms, 3×3×3 k-mesh, 175-point k-mesh for the density of states, spin-polarised): 8.0 min on 16 vCPUs (Intel Xeon)."]}}